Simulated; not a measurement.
{"formula": "Rb2NaLuCl6", "space_group": "Fm-3m", "property": "Bader charges", "method": {"name": "r²SCAN+rVV10, with Bader's analysis of the density", "program": "our DFT code", "known_error": "In our tests on over 100 crystals, our DFT code's and VASP's mean charges of an element differed by 0.01 e in the median, and by about 0.3 e at most, in perchlorates, where our DFT code's match a calculation with all the electrons."}, "notes": ["A Bader charge is not an oxidation state: in a salt it's usually smaller, and in an alloy it also counts how the atoms share the space.", "Our own script averages the atoms' charges, and gives any maximum of the density on a bond between two like atoms of a non-metal or metalloid to those atoms.", "The remaining notes are on the crystal's structure and ground state.", "The gap of a halide in r²SCAN+rVV10 is typically 25 to 35% too narrow, by our tests."], "values": {"mean_charges_e": {"Rb": 0.9, "Na": 0.88, "Lu": 2.12, "Cl": -0.8}, "mean_basin_volumes_Å3": {"Rb": 30.2, "Na": 8.2, "Lu": 12.8, "Cl": 33.8}}, "structure": {"cell": {"a": 10.439}, "sites": [["Rb", "8c", 0.25, 0.25, 0.25], ["Na", "4a", 0, 0, 0], ["Lu", "4b", 0.5, 0.5, 0.5], ["Cl", "24e", 0.2551, 0, 0]], "relaxed_in": "r²SCAN+rVV10", "starting_structure": "a calculated one from the Alexandria database"}, "ground_state": {"method": "r²SCAN+rVV10", "program": "our DFT code", "energy_above_hull_meV_per_atom": 8, "magnetic_order": "none"}, "notes_on_the_results": {"notes": ["The remaining notes are on the crystal's structure and ground state.", "The crystal lies 8 meV per atom above another structure of this formula, one from our own calculations in space group I4/m."]}, "run_times": {"this_property": ["Our DFT code, r²SCAN+rVV10 single point with Bader charges (10 atoms, 5×5×5 k-mesh): 19 s on 4 vCPUs (Intel Xeon)."]}}